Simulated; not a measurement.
{"formula": "Sr2VWO6", "space_group": "C2/m", "property": "Bader charges", "method": {"name": "r²SCAN+U (U = 1 eV on V and 3 eV on W), with Bader's analysis of the density", "program": "our DFT code", "known_error": "In our tests on over 100 crystals, our DFT code's and VASP's mean charges of an element differed by 0.01 e in the median, and by about 0.3 e at most, in perchlorates, where our DFT code's match a calculation with all the electrons."}, "notes": ["A Bader charge is not an oxidation state: in a salt it's usually smaller, and in an alloy it also counts how the atoms share the space.", "Our own script averages the atoms' charges, and gives any maximum of the density on a bond between two like atoms of a non-metal or metalloid to those atoms.", "The values leave out spin–orbit coupling.", "The remaining notes are on the crystal's structure and ground state.", "The crystal's structure is within 0.1 Å of space group I4/m.", "The gap in r²SCAN+U may be too narrow, but a U on Mo or W can also open a gap in a crystal that is really a metal.", "The magnetic orders were compared without spin–orbit coupling, which is strong on W, and can change which is lowest.", "r²SCAN+U can choose the wrong magnetic order, or give one to a crystal that really has none."], "caution": "The crystal's structure or ground state is in some doubt; see the notes after the results.", "structure": {"cell": {"a": 7.858, "b": 7.977, "c": 5.561, "beta": 135.04}, "sites": [["Sr", "4g", 0, 0.2512, 0], ["V", "2c", 0, 0, 0.5], ["W", "2d", 0, 0.5, 0.5], ["O", "4h", 0, 0.2497, 0.5], ["O", "4i", 0.2294, 0, 0.4409], ["O", "4i", 0.2794, 0, 0.998]], "relaxed_in": "r²SCAN+U (U = 1 eV on V and 3 eV on W)", "starting_structure": "a calculated one from the Alexandria database"}, "values": {"mean_charges_e": {"Sr": 1.63, "V": 1.95, "W": 2.84, "O": -1.34}, "mean_basin_volumes_Å3": {"Sr": 15.7, "V": 7.7, "W": 9.3, "O": 12.5}}, "ground_state": {"method": "r²SCAN+U", "program": "our DFT code", "energy_above_hull_meV_per_atom": 0, "magnetic_order": "antiferromagnetic"}, "notes_on_the_results": {"notes": ["The remaining notes are on the crystal's structure and ground state.", "The lowest calculated mixture of competing phases rests on the fitted energy of W, with which that metal's compounds are usually off by 0.1 eV for each of its atoms, and seldom by over 0.3. Alloys and other metal-rich compounds of W are left out in r²SCAN+U, and one of them might lower the mixture."]}, "run_times": {"this_property": ["Our DFT code, r²SCAN+U single point with Bader charges (20 atoms, 150 k-points, spin-polarised): 54 s on 16 vCPUs (AMD EPYC)."]}}